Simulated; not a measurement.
{"material": "amorphous Al₀.₆Er₀.₄O₁.₅ on Si", "family": "amorphous insulators on silicon, germanium and other cubic channels", "design": {"channel": "Si", "host": "Al", "guest": "Er", "share": 0.4, "nitrogen": 0}, "what": "one periodic stack of amorphous Al₀.₆Er₀.₄O₁.₅ and Si(001), with two interfaces", "formula": "Al30Er20O91Si88", "method": "A stack is periodic, with two abrupt interfaces on Si(001), and has no native oxide, interlayer, hydrogen or fixed charge. The insulator has just enough extra anions to take the electrons of the faces' cut bonds. The insulator was melted and quenched between the faces by the learned potential PET-MAD, with every mass set to 25 u, under restraints that keep the channel whole, its back bonds free of anions, the anions apart and the film unpolarised. Then r²SCAN relaxed it for up to about eight steps at one k-point, with the channel's inner planes held, and lined up the two sides by the potentials at their atoms. The insulator's edges are medians over 6 cells of the glass alone, which PET-MAD quenched and r²SCAN relaxed. They are from PBE0 with 1/ε∞ of exact exchange, in one snapshot of PET-MAD's zero-point and 300 K vibrations. The channel's edges are HSE06's at r²SCAN's lattice, with the valence edge raised as spin–orbit coupling raises r²SCAN's. The code is our DFT code, but for the channel's lattice and spin–orbit shift and the glass's ε∞, which are VASP's.", "check_against_measurements": {"summary": "This method failed its check, against internal photoemission from one group on 12 channels and photoemission from seven groups on silicon. Between channels, a change in the insulator's conduction edge over the channel's valence edge was 0.68 eV off (root mean square), where 0.5 was allowed and predicting no change gives 0.70. A change of insulator was 0.69 eV off for electrons, against 0.64, and 0.87 for holes, against 0.92. Without silica, both were about twice as far off as predicting no change. Against internal photoemission, the conduction edges of insulators other than silica lay 0.5 eV too low on silicon, on average, and 0.5 eV too high on germanium. Barriers for holes were 0.7 eV too high on average, and Al₂O₃'s and HfO₂'s on silicon 0.9 to 2.3 eV too high. Nine of the alloy channels weren't compared, SiGe among them. The channel's gap, which the barrier for electrons subtracts, is unchecked, as are the density, the permittivity and the bonds.", "properties": {}}, "known_limit": "Where our DFT code holds a lanthanide's 4f shell in the core, it uses pslibrary's PAW files with an added f projector. That projector was set by agreement with VASP, so a repeat in VASP isn't wholly independent.", "caveats": ["The potential feels no long-range field, and it sets where the ions near the interface end up, and so the interface's dipole. Melting eight pairs again in r²SCAN moved their mean barriers by up to 0.7 eV, and the standard errors leave that out.", "A stack has a gap if r²SCAN gives it over 0.3 eV at its one k-point. The others are averaged in, and the mean is unsound if they are the majority.", "The learned potential treated Er as Y. DFT has Er with its 4f shell in the core, so the edges leave out any 4f levels.", "By our own rule, a cell is partly crystallised if its cations' strongest Bragg peak is over half a perfect crystal's. Glassy ones have 0.15 to 0.4 of it, and some lie between.", "The hybrid's gaps of these glasses can miss those of real films by about 2 eV either way. Silica's is 9.9 eV against a measured 8.9 (Afanas'ev and Stesmans, 2000)."], "why_null": "On silicon, melts by this potential put the conduction edges of Al₂O₃, AlN and ZrO₂ 0.9 to 1.7 eV below those from internal photoemission, so such melts' barriers are left null where the cations are mostly Al or mostly Zr.", "against_photoemission": "This very pair wasn't compared. In the check's Al₂O₃ on Si, the insulator's conduction edge over the channel's valence edge is 1.37 eV below the median of 4 series of measurements (whose values span 0.6 eV), and the barrier for holes is 1.87 eV above the median of 6 series of measurements (whose values span 1.0 eV). This design may miss by another amount.", "this_stack": {"electron_barrier_ev": null, "hole_barrier_ev": null, "r2scan_gap_at_one_k_point_ev": 1.29}, "mean_of_all_stacks": {"electron_barrier_ev": null, "hole_barrier_ev": null, "percent_with_a_gap": 90.0}, "partly_crystallised": false, "strongest_bragg_peak_of_the_cations": 0.219, "mean_atom_of_the_channel_faces": {"bonds_to_insulator_anions": 2.062, "bonds_to_insulator_cations": 0.062, "bonds_along_the_face": 0.0, "share_with_under_four_bonds": 0.0}, "largest_force_left_ev_angstrom": 0.059, "quench_ps": 13.8, "structure_from_learned_potential": {"lattice_angstrom": [[10.88, 0.0, 0.0], [0.0, 10.88, 0.0], [0.0, 0.0, 31.234]], "sites_fractional": [["Si", 0.9876, 0.9794, 0.4371], ["Si", 0.267, 0.2982, 0.4388], ["Si", 0.977, 0.4891, 0.4358], ["Si", 0.2881, 0.7765, 0.4351], ["Si", 0.4996, 0.9884, 0.4255], ["Si", 0.7826, 0.264, 0.4374], ["Si", 0.5028, 0.4734, 0.433], ["Si", 0.7677, 0.7859, 0.434], ["Si", 0.1266, 0.3901, 0.3921], ["Si", 0.3703, 0.1381, 0.3953], ["Si", 0.1306, 0.8722, 0.394], ["Si", 0.3923, 0.6279, 0.3938], ["Si", 0.6358, 0.3622, 0.3906], ["Si", 0.8882, 0.1255, 0.393], ["Si", 0.6366, 0.88, 0.3848], ["Si", 0.8713, 0.6319, 0.3936], ["Si", 0.0075, 0.2547, 0.349], ["Si", 0.2503, 0.0045, 0.3503], ["Si", 0.0027, 0.7498, 0.3495], ["Si", 0.2565, 0.5097, 0.3492], ["Si", 0.5, 0.2483, 0.3483], ["Si", 0.7602, 0.0114, 0.3465], ["Si", 0.5048, 0.7512, 0.3468], ["Si", 0.7505, 0.5024, 0.349], ["Si", 0.125, 0.125, 0.3048], ["Si", 0.375, 0.375, 0.3048], ["Si", 0.125, 0.625, 0.3048], ["Si", 0.375, 0.875, 0.3048], ["Si", 0.625, 0.125, 0.3048], ["Si", 0.875, 0.375, 0.3048], ["Si", 0.625, 0.625, 0.3048], ["Si", 0.875, 0.875, 0.3048], ["Si", 0.0, 0.0, 0.2612], ["Si", 0.25, 0.25, 0.2612], ["Si", 0.0, 0.5, 0.2612], ["Si", 0.25, 0.75, 0.2612], ["Si", 0.5, 0.0, 0.2612], ["Si", 0.75, 0.25, 0.2612], ["Si", 0.5, 0.5, 0.2612], ["Si", 0.75, 0.75, 0.2612], ["Si", 0.125, 0.375, 0.2177], ["Si", 0.375, 0.125, 0.2177], ["Si", 0.125, 0.875, 0.2177], ["Si", 0.375, 0.625, 0.2177], ["Si", 0.625, 0.375, 0.2177], ["Si", 0.875, 0.125, 0.2177], ["Si", 0.625, 0.875, 0.2177], ["Si", 0.875, 0.625, 0.2177], ["Si", 0.0, 0.25, 0.1742], ["Si", 0.25, 0.0, 0.1742], ["Si", 0.0, 0.75, 0.1742], ["Si", 0.25, 0.5, 0.1742], ["Si", 0.5, 0.25, 0.1742], ["Si", 0.75, 0.0, 0.1742], ["Si", 0.5, 0.75, 0.1742], ["Si", 0.75, 0.5, 0.1742], ["Si", 0.125, 0.125, 0.1306], ["Si", 0.375, 0.375, 0.1306], ["Si", 0.125, 0.625, 0.1306], ["Si", 0.375, 0.875, 0.1306], ["Si", 0.625, 0.125, 0.1306], ["Si", 0.875, 0.375, 0.1306], ["Si", 0.625, 0.625, 0.1306], ["Si", 0.875, 0.875, 0.1306], ["Si", 0.003, 0.9948, 0.0848], ["Si", 0.2469, 0.2567, 0.0854], ["Si", 0.0028, 0.4972, 0.0841], ["Si", 0.259, 0.7439, 0.0861], ["Si", 0.4926, 0.004, 0.0881], ["Si", 0.7528, 0.2496, 0.0859], ["Si", 0.4948, 0.5028, 0.0851], ["Si", 0.7515, 0.753, 0.0881], ["Si", 0.1292, 0.3758, 0.0349], ["Si", 0.3772, 0.1359, 0.0433], ["Si", 0.142, 0.8718, 0.0422], ["Si", 0.3675, 0.618, 0.0365], ["Si", 0.626, 0.3775, 0.0438], ["Si", 0.8737, 0.1194, 0.0404], ["Si", 0.6171, 0.875, 0.0476], ["Si", 0.8813, 0.6363, 0.0437], ["Si", 0.0231, 0.2123, 0.9948], ["Si", 0.2465, 0.0209, 0.9995], ["Si", 0.025, 0.7424, 0.9981], ["Si", 0.2155, 0.5155, 0.9777], ["Si", 0.5189, 0.241, 0.9979], ["Si", 0.7099, 0.018, 0.0032], ["Si", 0.5271, 0.7336, 0.9997], ["Si", 0.7384, 0.5229, 0.0045], ["O", 0.8822, 0.9713, 0.7995], ["Al", 0.6063, 0.7762, 0.5209], ["O", 0.1264, 0.4452, 0.7685], ["O", 0.5681, 0.0094, 0.4743], ["Er", 0.6536, 0.0831, 0.848], ["O", 0.746, 0.1979, 0.5846], ["Er", 0.9336, 0.9918, 0.9255], ["Al", 0.0576, 0.4044, 0.6132], ["Al", 0.9698, 0.5425, 0.5333], ["O", 0.0493, 0.0371, 0.4802], ["O", 0.3585, 0.4215, 0.821], ["O", 0.3293, 0.1773, 0.778], ["O", 0.5831, 0.5017, 0.4751], ["O", 0.1799, 0.9011, 0.5454], ["Al", 0.3962, 0.3258, 0.778], ["Er", 0.4087, 0.8551, 0.7933], ["Al", 0.624, 0.6767, 0.7316], ["O", 0.3154, 0.9926, 0.955], ["O", 0.4691, 0.672, 0.7473], ["Al", 0.2059, 0.1328, 0.6361], ["O", 0.955, 0.7093, 0.8065], ["O", 0.3869, 0.386, 0.4467], ["O", 0.3507, 0.9105, 0.8739], ["O", 0.3602, 0.9448, 0.7276], ["Al", 0.8562, 0.2631, 0.713], ["O", 0.591, 0.9664, 0.7946], ["Er", 0.3946, 0.7048, 0.8979], ["Al", 0.4831, 0.3852, 0.5918], ["Al", 0.4868, 0.9659, 0.6122], ["O", 0.1276, 0.3071, 0.8591], ["O", 0.0983, 0.9479, 0.7169], ["Er", 0.0144, 0.6292, 0.9066], ["Al", 0.5621, 0.6636, 0.6042], ["O", 0.6073, 0.0328, 0.6407], ["Er", 0.5501, 0.5298, 0.8188], ["Al", 0.8121, 0.7575, 0.5854], ["O", 0.0901, 0.9955, 0.8818], ["O", 0.9802, 0.2188, 0.9426], ["O", 0.7956, 0.1758, 0.756], ["O", 0.2458, 0.7269, 0.4813], ["O", 0.7961, 0.4777, 0.96], ["O", 0.8928, 0.4049, 0.6119], ["O", 0.9073, 0.4174, 0.7129], ["Al", 0.3558, 0.1405, 0.5613], ["O", 0.4855, 0.803, 0.6138], ["Al", 0.6545, 0.184, 0.6338], ["O", 0.8562, 0.981, 0.6952], ["O", 0.323, 0.5599, 0.9441], ["O", 0.0873, 0.432, 0.5573], ["Er", 0.0875, 0.8354, 0.6055], ["Er", 0.8365, 0.5438, 0.6638], ["Al", 0.1913, 0.8769, 0.867], ["Al", 0.1984, 0.3185, 0.5396], ["O", 0.2312, 0.6839, 0.5768], ["O", 0.3471, 0.4022, 0.7274], ["Er", 0.2889, 0.5775, 0.7734], ["O", 0.4433, 0.8193, 0.5256], ["O", 0.5063, 0.0468, 0.5561], ["Al", 0.8269, 0.8263, 0.6829], ["O", 0.9845, 0.8099, 0.9531], ["Er", 0.7803, 0.7961, 0.8335], ["O", 0.2087, 0.7435, 0.7478], ["Al", 0.0044, 0.0403, 0.6852], ["O", 0.6615, 0.5426, 0.6998], ["O", 0.9393, 0.4329, 0.8905], ["O", 0.7186, 0.8606, 0.5518], ["O", 0.5293, 0.2893, 0.6327], ["O", 0.3504, 0.1722, 0.8815], ["O", 0.2047, 0.9238, 0.8114], ["Er", 0.6655, 0.0267, 0.7269], ["O", 0.2212, 0.7976, 0.6573], ["O", 0.6211, 0.3961, 0.5619], ["O", 0.9953, 0.1968, 0.6967], ["O", 0.6812, 0.7446, 0.4736], ["O", 0.704, 0.6504, 0.7824], ["Al", 0.637, 0.8877, 0.9182], ["O", 0.0179, 0.5497, 0.4807], ["O", 0.0826, 0.0249, 0.6347], ["O", 0.1756, 0.1631, 0.5582], ["O", 0.1518, 0.2858, 0.6298], ["Al", 0.05, 0.3322, 0.9094], ["O", 0.2533, 0.1624, 0.6899], ["O", 0.5971, 0.6377, 0.548], ["Er", 0.0426, 0.8616, 0.7769], ["O", 0.6766, 0.8169, 0.707], ["Er", 0.207, 0.1254, 0.8352], ["O", 0.7464, 0.9404, 0.9598], ["Al", 0.2317, 0.859, 0.709], ["O", 0.7456, 0.2051, 0.4835], ["Al", 0.1617, 0.0434, 0.519], ["Al", 0.3627, 0.1078, 0.7264], ["Al", 0.3927, 0.0359, 0.9088], ["Al", 0.6586, 0.5069, 0.5224], ["O", 0.1745, 0.7259, 0.8821], ["Al", 0.781, 0.3557, 0.5742], ["Er", 0.3618, 0.3802, 0.9022], ["O", 0.4601, 0.5354, 0.6143], ["O", 0.513, 0.1582, 0.7175], ["Er", 0.6877, 0.5751, 0.9116], ["O", 0.3889, 0.6811, 0.8258], ["O", 0.7297, 0.2517, 0.6778], ["O", 0.8978, 0.6943, 0.7059], ["O", 0.9129, 0.4045, 0.8065], ["O", 0.6327, 0.6262, 0.9856], ["O", 0.9415, 0.681, 0.5621], ["O", 0.8892, 0.8275, 0.6286], ["Al", 0.0627, 0.348, 0.8077], ["O", 0.5532, 0.3656, 0.7739], ["O", 0.3608, 0.3103, 0.5615], ["Er", 0.7033, 0.0698, 0.5301], ["O", 0.3212, 0.0727, 0.5082], ["O", 0.2005, 0.2909, 0.4851], ["O", 0.7723, 0.9535, 0.8807], ["O", 0.4608, 0.2979, 0.955], ["O", 0.4959, 0.529, 0.8881], ["O", 0.6099, 0.7636, 0.8794], ["O", 0.3429, 0.0623, 0.612], ["Er", 0.5539, 0.362, 0.7036], ["Al", 0.8342, 0.3678, 0.8533], ["O", 0.0459, 0.19, 0.7922], ["O", 0.3895, 0.8938, 0.4469], ["Er", 0.283, 0.6211, 0.6374], ["O", 0.6998, 0.4478, 0.8563], ["O", 0.1145, 0.5117, 0.651], ["O", 0.7197, 0.6566, 0.6174], ["O", 0.841, 0.6862, 0.8873], ["O", 0.8186, 0.4676, 0.5326], ["O", 0.5146, 0.8029, 0.9527], ["O", 0.8711, 0.8876, 0.4514], ["Er", 0.8915, 0.5659, 0.7662], ["Al", 0.8941, 0.1333, 0.7987], ["Er", 0.1462, 0.3403, 0.7041], ["O", 0.5525, 0.0231, 0.9037], ["Al", 0.278, 0.7712, 0.5332], ["O", 0.118, 0.0952, 0.9864], ["O", 0.8224, 0.2032, 0.846], ["O", 0.6204, 0.131, 0.9872], ["Al", 0.44, 0.9694, 0.5056], ["O", 0.1006, 0.6204, 0.9755], ["O", 0.1622, 0.4144, 0.9376], ["O", 0.88, 0.3765, 0.4455]]}, "structure_after_r2scan": {"lattice_angstrom": [[10.88, 0.0, 0.0], [0.0, 10.88, 0.0], [0.0, 0.0, 31.234]], "sites_fractional": [["Si", 0.9789, 0.9718, 0.4383], ["Si", 0.2633, 0.2928, 0.4395], ["Si", 0.9711, 0.4816, 0.4379], ["Si", 0.2812, 0.7708, 0.4356], ["Si", 0.4929, 0.9841, 0.4269], ["Si", 0.7773, 0.2565, 0.4401], ["Si", 0.4964, 0.4686, 0.4346], ["Si", 0.7591, 0.7796, 0.4346], ["Si", 0.1226, 0.3862, 0.3934], ["Si", 0.3672, 0.135, 0.3961], ["Si", 0.1258, 0.8693, 0.3948], ["Si", 0.3887, 0.6241, 0.3948], ["Si", 0.6322, 0.3592, 0.3927], ["Si", 0.8834, 0.1213, 0.3945], ["Si", 0.6313, 0.8775, 0.3856], ["Si", 0.8674, 0.6264, 0.3952], ["Si", 0.0037, 0.2513, 0.3496], ["Si", 0.2478, 0.0015, 0.3506], ["Si", 0.9987, 0.7462, 0.35], ["Si", 0.2532, 0.506, 0.3496], ["Si", 0.4983, 0.2466, 0.3488], ["Si", 0.7568, 0.0082, 0.347], ["Si", 0.501, 0.7479, 0.3471], ["Si", 0.7477, 0.4986, 0.3496], ["Si", 0.125, 0.125, 0.3048], ["Si", 0.375, 0.375, 0.3048], ["Si", 0.125, 0.625, 0.3048], ["Si", 0.375, 0.875, 0.3048], ["Si", 0.625, 0.125, 0.3048], ["Si", 0.875, 0.375, 0.3048], ["Si", 0.625, 0.625, 0.3048], ["Si", 0.875, 0.875, 0.3048], ["Si", 0.0, 0.0, 0.2612], ["Si", 0.25, 0.25, 0.2612], ["Si", 0.0, 0.5, 0.2612], ["Si", 0.25, 0.75, 0.2612], ["Si", 0.5, 0.0, 0.2612], ["Si", 0.75, 0.25, 0.2612], ["Si", 0.5, 0.5, 0.2612], ["Si", 0.75, 0.75, 0.2612], ["Si", 0.125, 0.375, 0.2177], ["Si", 0.375, 0.125, 0.2177], ["Si", 0.125, 0.875, 0.2177], ["Si", 0.375, 0.625, 0.2177], ["Si", 0.625, 0.375, 0.2177], ["Si", 0.875, 0.125, 0.2177], ["Si", 0.625, 0.875, 0.2177], ["Si", 0.875, 0.625, 0.2177], ["Si", 0.0, 0.25, 0.1742], ["Si", 0.25, 0.0, 0.1742], ["Si", 0.0, 0.75, 0.1742], ["Si", 0.25, 0.5, 0.1742], ["Si", 0.5, 0.25, 0.1742], ["Si", 0.75, 0.0, 0.1742], ["Si", 0.5, 0.75, 0.1742], ["Si", 0.75, 0.5, 0.1742], ["Si", 0.125, 0.125, 0.1306], ["Si", 0.375, 0.375, 0.1306], ["Si", 0.125, 0.625, 0.1306], ["Si", 0.375, 0.875, 0.1306], ["Si", 0.625, 0.125, 0.1306], ["Si", 0.875, 0.375, 0.1306], ["Si", 0.625, 0.625, 0.1306], ["Si", 0.875, 0.875, 0.1306], ["Si", 0.0015, 0.9942, 0.0855], ["Si", 0.2443, 0.2584, 0.086], ["Si", 0.0018, 0.4976, 0.085], ["Si", 0.2585, 0.7428, 0.0864], ["Si", 0.4935, 0.003, 0.089], ["Si", 0.752, 0.2485, 0.0852], ["Si", 0.497, 0.501, 0.0844], ["Si", 0.7478, 0.7555, 0.0891], ["Si", 0.118, 0.3704, 0.0351], ["Si", 0.3782, 0.1371, 0.0464], ["Si", 0.1394, 0.872, 0.0435], ["Si", 0.3614, 0.6121, 0.0369], ["Si", 0.6301, 0.3778, 0.0412], ["Si", 0.8674, 0.11, 0.0402], ["Si", 0.6097, 0.8695, 0.0473], ["Si", 0.8798, 0.6397, 0.0468], ["Si", 0.0163, 0.2019, 0.9961], ["Si", 0.2488, 0.0212, 0.0038], ["Si", 0.0199, 0.7417, 0.0007], ["Si", 0.2037, 0.5077, 0.981], ["Si", 0.5144, 0.2378, 0.9987], ["Si", 0.7005, 0.0111, 0.0028], ["Si", 0.5191, 0.725, 0.0003], ["Si", 0.7447, 0.5313, 0.0044], ["O", 0.8636, 0.9496, 0.8025], ["Al", 0.5964, 0.7619, 0.5221], ["O", 0.111, 0.4185, 0.7695], ["O", 0.5563, 0.0054, 0.4767], ["Er", 0.6407, 0.0507, 0.8451], ["O", 0.7265, 0.1779, 0.5853], ["Er", 0.9111, 0.97, 0.9243], ["Al", 0.0418, 0.3793, 0.6156], ["Al", 0.9586, 0.5247, 0.5355], ["O", 0.0341, 0.0252, 0.4832], ["O", 0.3401, 0.4014, 0.8239], ["O", 0.309, 0.1508, 0.7822], ["O", 0.5728, 0.4962, 0.478], ["O", 0.1636, 0.8849, 0.5489], ["Al", 0.375, 0.2999, 0.7821], ["Er", 0.3852, 0.8228, 0.7928], ["Al", 0.5986, 0.6477, 0.7335], ["O", 0.3225, 0.9869, 0.9611], ["O", 0.4456, 0.6472, 0.7517], ["Al", 0.1873, 0.1059, 0.6397], ["O", 0.9289, 0.6925, 0.8007], ["O", 0.3804, 0.3826, 0.4499], ["O", 0.3284, 0.8834, 0.8822], ["O", 0.3357, 0.9178, 0.7301], ["Al", 0.8366, 0.2361, 0.7139], ["O", 0.5733, 0.9309, 0.7941], ["Er", 0.3788, 0.6829, 0.8998], ["Al", 0.4691, 0.3691, 0.5937], ["Al", 0.4715, 0.9504, 0.6134], ["O", 0.1089, 0.2864, 0.8601], ["O", 0.0734, 0.9158, 0.7202], ["Er", 0.988, 0.6009, 0.9146], ["Al", 0.5464, 0.6511, 0.6061], ["O", 0.5887, 0.0154, 0.6445], ["Er", 0.5293, 0.5046, 0.8213], ["Al", 0.7973, 0.7403, 0.5873], ["O", 0.0703, 0.9742, 0.8833], ["O", 0.9709, 0.2014, 0.9441], ["O", 0.7725, 0.1464, 0.7561], ["O", 0.2361, 0.7226, 0.4818], ["O", 0.8141, 0.5083, 0.959], ["O", 0.8764, 0.3815, 0.6135], ["O", 0.886, 0.3909, 0.7141], ["Al", 0.3391, 0.1233, 0.5635], ["O", 0.4674, 0.7882, 0.6157], ["Al", 0.636, 0.1659, 0.6348], ["O", 0.8323, 0.946, 0.6978], ["O", 0.3124, 0.542, 0.9462], ["O", 0.0737, 0.4109, 0.5599], ["Er", 0.0715, 0.8121, 0.6071], ["Er", 0.7929, 0.502, 0.6655], ["Al", 0.1719, 0.8514, 0.8716], ["Al", 0.1857, 0.302, 0.5399], ["O", 0.2142, 0.6666, 0.5773], ["O", 0.3289, 0.3728, 0.7307], ["Er", 0.2698, 0.551, 0.7764], ["O", 0.4329, 0.8044, 0.5273], ["O", 0.4934, 0.0323, 0.5587], ["Al", 0.8004, 0.7919, 0.6815], ["O", 0.9662, 0.8015, 0.956], ["Er", 0.7624, 0.7698, 0.832], ["O", 0.1931, 0.722, 0.7539], ["Al", 0.9804, 0.0082, 0.6875], ["O", 0.6259, 0.5098, 0.7024], ["O", 0.9172, 0.4092, 0.8907], ["O", 0.7063, 0.8481, 0.5539], ["O", 0.51, 0.2715, 0.6351], ["O", 0.3263, 0.1532, 0.8847], ["O", 0.1932, 0.9013, 0.8161], ["Er", 0.6444, 0.9928, 0.7273], ["O", 0.1972, 0.7647, 0.6603], ["O", 0.6093, 0.3829, 0.565], ["O", 0.9754, 0.1653, 0.7002], ["O", 0.6724, 0.7391, 0.4746], ["O", 0.6823, 0.62, 0.7834], ["Al", 0.6207, 0.8695, 0.9173], ["O", 0.0108, 0.5385, 0.4838], ["O", 0.0675, 0.995, 0.6384], ["O", 0.1607, 0.1486, 0.5591], ["O", 0.1251, 0.2544, 0.6337], ["Al", 0.034, 0.317, 0.91], ["O", 0.2354, 0.1379, 0.6934], ["O", 0.5944, 0.6257, 0.551], ["Er", 0.0292, 0.8461, 0.7822], ["O", 0.6519, 0.7871, 0.7087], ["Er", 0.186, 0.1037, 0.8392], ["O", 0.729, 0.9323, 0.9587], ["Al", 0.2082, 0.8288, 0.7116], ["O", 0.7398, 0.1965, 0.4868], ["Al", 0.1473, 0.026, 0.5212], ["Al", 0.3424, 0.0807, 0.7304], ["Al", 0.3786, 0.0181, 0.9106], ["Al", 0.6495, 0.4924, 0.5248], ["O", 0.1452, 0.701, 0.8864], ["Al", 0.7683, 0.3332, 0.5739], ["Er", 0.3446, 0.3668, 0.9052], ["O", 0.4451, 0.5211, 0.6148], ["O", 0.4945, 0.1281, 0.7218], ["Er", 0.6748, 0.564, 0.9107], ["O", 0.3652, 0.6565, 0.8291], ["O", 0.7101, 0.2387, 0.6783], ["O", 0.8624, 0.6518, 0.702], ["O", 0.8929, 0.3834, 0.8062], ["O", 0.628, 0.621, 0.9859], ["O", 0.9265, 0.6601, 0.5656], ["O", 0.8766, 0.8121, 0.6295], ["Al", 0.0426, 0.3253, 0.8086], ["O", 0.5325, 0.3393, 0.7779], ["O", 0.3459, 0.2939, 0.5642], ["Er", 0.6883, 0.0548, 0.5299], ["O", 0.3069, 0.0528, 0.5112], ["O", 0.1953, 0.2793, 0.4855], ["O", 0.7543, 0.9253, 0.88], ["O", 0.4495, 0.2895, 0.956], ["O", 0.4803, 0.5089, 0.89], ["O", 0.595, 0.7385, 0.8802], ["O", 0.3255, 0.0434, 0.6139], ["Er", 0.5291, 0.3277, 0.7081], ["Al", 0.8129, 0.3473, 0.8529], ["O", 0.0265, 0.1654, 0.7949], ["O", 0.3841, 0.8872, 0.4486], ["Er", 0.2648, 0.597, 0.636], ["O", 0.6822, 0.433, 0.8576], ["O", 0.113, 0.4796, 0.6531], ["O", 0.7021, 0.6482, 0.623], ["O", 0.8291, 0.6664, 0.8848], ["O", 0.808, 0.4488, 0.5345], ["O", 0.5013, 0.7879, 0.9523], ["O", 0.8622, 0.8807, 0.4527], ["Er", 0.868, 0.5425, 0.7648], ["Al", 0.8739, 0.1113, 0.799], ["Er", 0.1296, 0.3129, 0.7054], ["O", 0.537, 0.0038, 0.9002], ["Al", 0.2634, 0.7579, 0.5347], ["O", 0.1292, 0.1039, 0.9893], ["O", 0.7977, 0.1818, 0.8456], ["O", 0.614, 0.1265, 0.9872], ["Al", 0.4279, 0.9539, 0.5062], ["O", 0.0943, 0.6193, 0.9792], ["O", 0.1371, 0.4137, 0.9374], ["O", 0.8752, 0.3686, 0.4489]]}, "definitions": "The barrier for holes is the channel's valence edge less the insulator's, and that for electrons is the insulator's conduction edge less the channel's. By our own rule, the glass's valence edge passes over one filled level for every 20 anions, which in oxides usually puts it 0.2 to 0.7 eV under the highest, and with nitrogen can put it further. Its conduction edge passes over up to as many empty levels that are spread over fewer than ten atoms.", "run_times": ["r²SCAN and HSE06 on the channel's crystal in our DFT code (8 atoms): 26 s on 16 vCPUs (Intel Xeon).", "melt, quench and vibrations of the glass with PET-MAD, 6 runs (110 atoms): 2,093 to 2,158 s each on 4 vCPUs (AMD EPYC).", "r²SCAN relaxation of the glass in our DFT code, 6 runs (110 atoms): 193 to 524 s each on 16 vCPUs (AMD EPYC, Intel Xeon).", "levels of the glass in our DFT code, once with HSE06 and twice with dielectric-dependent PBE0, 6 runs (110 atoms): 209 to 415 s each on 16 vCPUs (AMD EPYC, Intel Xeon).", "melt and quench of the insulator on the channel with PET-MAD, 10 runs (229 atoms): 560 to 1,399 s each on 16 vCPUs (AMD EPYC, Intel Xeon).", "r²SCAN relaxation of the stack in our DFT code, 10 runs (229 atoms): 101 to 388 s each on 16 vCPUs (AMD EPYC, Intel Xeon)."]}